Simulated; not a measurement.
{"formula": "CaNiCuAs2", "space_group": "I-4m2", "property": "plasma frequency and Fermi velocity", "method": {"name": "r²SCAN", "program": "The DFT code and BoltzTraP2 26.3.1", "known_error": "In our tests on 28 metals, its plasma frequencies missed the measured ones by 13% in the median and were mostly too high, most of all in the magnets Fe and FeSn, at 1.7 and 2.6 times the measured."}, "notes": ["BoltzTraP2 interpolated the bands from 264 irreducible k-points. The sums over the Fermi surface are at 300 K, without spin–orbit coupling. The plasma frequency is Drude's, unscreened. All electrons are taken to have one mean free path λ, which isn't calculated. Correlations that make electrons heavier are left out."], "structure": {"cell": {"a": 4.07, "c": 10.189}, "sites": [["Ca", "2a", 0, 0, 0], ["Ni", "2c", 0, 0.5, 0.25], ["Cu", "2d", 0, 0.5, 0.75], ["As", "4e", 0, 0, 0.3736]], "relaxed_in": "r²SCAN", "starting_structure": "a calculated one from the Alexandria database"}, "values": {"plasma_frequency_eV": 4.19, "rms_fermi_velocity_1e5_m_per_s": 6.28, "resistivity_times_mean_free_path_1e-16_ohm_m2": 18.0, "lowest_plasma_frequency_eV": 4.11, "highest_plasma_frequency_eV": 4.23, "resistivity_times_mean_free_path_along_best_axis_1e-16_ohm_m2": 17.9, "resistivity_times_mean_free_path_along_worst_axis_1e-16_ohm_m2": 18.3}, "ground_state": {"method": "r²SCAN", "program": "dft", "energy_above_hull_meV_per_atom": 52, "magnetic_order": "none"}, "notes_on_the_results": {"notes": ["The plasma frequency is 4.23 eV in the ab plane and 4.11 along c, with a root mean square of 4.19. On their own k-mesh, these sums have 0.29 states per eV and atom at the Fermi level.", "The resistivity times λ is 17.9 × 10⁻¹⁶ Ω m² in the ab plane and 18.3 along c, with a harmonic mean of 18.0."]}, "run_times": {"this_property": ["r²SCAN single point with band energies, 3 runs (5 atoms, 512 k-points): from 16 s (bands at 89 k-points) to 27 s (bands at 320 k-points) on 4 vCPUs (AMD EPYC), summing to 70 s.", "BoltzTraP2, band interpolation and Boltzmann transport, 2 runs (5 atoms, 3 bands): 6 s (89 irreducible k-points) and 7 s (264 irreducible k-points) on 4 vCPUs (AMD EPYC).", "Together these used 5.5 vCPU-minutes."]}}